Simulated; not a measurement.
{"material": "amorphous Si₀.₆Al₀.₄O₁.₈ on monolayer WSe₂", "family": "amorphous insulators on monolayer channels", "design": {"channel": "WSe2", "host": "Si", "guest": "Al", "share": 0.4, "nitrogen": 0}, "what": "one periodic stack of amorphous Si₀.₆Al₀.₄O₁.₈ and monolayer WSe₂, with two interfaces", "formula": "Al20W12H8O94Se24Si30", "method": "A stack is periodic, with one perfect trigonal prismatic sheet of 12 formula units between the two faces of a film of the insulator. The film was melted and quenched alone by the learned potential PET-MAD, with every mass set to 25 u, and four hydrogens on each face, which extra anions balance (two H₂O in an oxide). Restraints kept it within 21 Å, the anions apart, and each hydrogen on an anion near its face. That potential, with D3's dispersion, laid the sheet on the film and set the stack's height. Then r²SCAN+rVV10 relaxed its atoms for up to about eight steps at Γ, and r²SCAN at one other k-point lined up the sheet and the film's middle by the potentials at their atoms. The insulator's edges are medians over 6 cells of the glass alone, which PET-MAD quenched and r²SCAN relaxed. They are from PBE0 with 1/ε∞ of exact exchange, in one snapshot of PET-MAD's zero-point and 300 K vibrations. The sheet is cut from the 2H crystal, as r²SCAN+rVV10 relaxes that. Its edges are the free sheet's in HSE06, each moved as spin–orbit coupling moves r²SCAN's. The code is our DFT code, but for the crystal, the spin–orbit shifts and the glass's ε∞, which are VASP's.", "check_against_measurements": {"summary": "This method failed its check, against 20 barriers for holes by photoemission on MoS₂ and WS₂ of one or more layers. A change of insulator was 1.31 eV off (root mean square), where 0.5 was allowed and predicting no change gives 1.28. The values were 1.0 eV off, and the worst, one each of TiO₂ and ZnO, 2.5 eV. Three changes of channel on silica were 0.95 eV off, against 0.57. Six conduction edges by internal photoemission were from 0.4 eV too low to 1.4 eV too high. These figures are from before hydrogen was tethered to the anions in the melt. The channel's gap, which the barrier for electrons subtracts, is unchecked, as are the density, the permittivity and the bonds.", "properties": {}}, "caveats": ["The barriers rest on the dipoles of the film's faces, which the potential and the assumed amount of hydrogen set, and the standard errors leave that out. The potential feels no long-range field, and nothing keeps a film unpolarised. So a stack's barriers are for the film's middle, between faces whose own can differ by 2 eV. An insulator that is grown on a sheet may meet it quite differently, and its screening of the sheet's gap isn't included.", "A stack has a gap if r²SCAN gives it over 0.3 eV at its one k-point. The others are averaged in, and the mean is unsound if they are the majority.", "By our own rule, a cell is partly crystallised if its cations' strongest Bragg peak is over half a perfect crystal's. Glassy ones have 0.15 to 0.4 of it, and some lie between.", "The hybrid's gaps of these glasses can miss those of real films by about 2 eV either way. Silica's is 9.9 eV against a measured 8.9 (Afanas'ev and Stesmans, 2000).", "The quick quench leaves defects in some films, such as molecules of water, or silicon with under four anions."], "against_photoemission": "This very pair wasn't compared. In the check's SiO₂ on multilayer WSe₂, the insulator's conduction edge over the channel's valence edge is 0.41 eV below one group's measured value. This design may miss by another amount.", "this_stack": {"electron_barrier_ev": 1.205, "hole_barrier_ev": 5.742, "r2scan_gap_at_one_k_point_ev": 2.264}, "mean_of_all_stacks": {"electron_barrier_ev": 1.745, "hole_barrier_ev": 5.201, "percent_with_a_gap": 100.0}, "partly_crystallised": false, "strongest_bragg_peak_of_the_cations": 0.179, "closest_pair_across_without_hydrogen": {"atoms": "Se–O", "angstrom": 3.13}, "hydrogens_on_no_anion": 0, "oxygens_with_two_or_more_hydrogens": 0, "silicons_with_under_four_anions": 0, "quench_ps": 14.1, "structure_from_learned_potential": {"lattice_angstrom": [[11.424, 0.0, 0.0], [-5.712, 9.894, 0.0], [0.0, 0.0, 27.679]], "sites_fractional": [["W", 0.1649, 0.6588, 0.0537], ["Se", 0.832, 0.3259, 0.9942], ["Se", 0.8321, 0.3261, 0.1143], ["W", 0.3321, 0.9923, 0.0545], ["Se", 0.9988, 0.6596, 0.9937], ["Se", 0.9989, 0.6592, 0.1141], ["W", 0.1664, 0.1593, 0.0548], ["Se", 0.8329, 0.8267, 0.9938], ["Se", 0.8318, 0.8256, 0.1141], ["W", 0.3315, 0.4917, 0.0537], ["Se", 0.0012, 0.1602, 0.995], ["Se", 0.9989, 0.16, 0.1145], ["W", 0.4989, 0.8257, 0.0541], ["Se", 0.1656, 0.4922, 0.9935], ["Se", 0.1643, 0.492, 0.1133], ["W", 0.4993, 0.3254, 0.0546], ["Se", 0.166, 0.9929, 0.9942], ["Se", 0.1654, 0.992, 0.1148], ["W", 0.6663, 0.6595, 0.0536], ["Se", 0.3331, 0.3247, 0.9946], ["Se", 0.3326, 0.3267, 0.1143], ["W", 0.833, 0.9929, 0.0543], ["Se", 0.4987, 0.6588, 0.9938], ["Se", 0.4989, 0.6584, 0.1136], ["W", 0.6653, 0.1587, 0.0544], ["Se", 0.3324, 0.8261, 0.994], ["Se", 0.3319, 0.8247, 0.1142], ["W", 0.8327, 0.4929, 0.0542], ["Se", 0.499, 0.1589, 0.9943], ["Se", 0.4991, 0.1589, 0.1147], ["W", 0.9989, 0.826, 0.0542], ["Se", 0.666, 0.4919, 0.9944], ["Se", 0.6664, 0.494, 0.1139], ["W", 0.9989, 0.3262, 0.054], ["Se", 0.6662, 0.9923, 0.9943], ["Se", 0.6657, 0.9922, 0.1144], ["Si", 0.9958, 0.6214, 0.5859], ["O", 0.9658, 0.36, 0.4009], ["Si", 0.019, 0.5637, 0.2865], ["O", 0.8479, 0.088, 0.3982], ["O", 0.9226, 0.0838, 0.6272], ["Si", 0.7894, 0.5487, 0.6574], ["O", 0.1459, 0.1601, 0.8431], ["O", 0.9698, 0.9473, 0.3782], ["O", 0.8538, 0.1679, 0.23], ["O", 0.2857, 0.7904, 0.8114], ["O", 0.3993, 0.3242, 0.7332], ["Si", 0.2406, 0.8673, 0.4482], ["O", 0.4301, 0.7506, 0.3179], ["Al", 0.3249, 0.6628, 0.8111], ["O", 0.415, 0.252, 0.288], ["O", 0.017, 0.3074, 0.867], ["O", 0.204, 0.4108, 0.6096], ["Si", 0.9996, 0.1658, 0.6751], ["O", 0.4315, 0.7053, 0.7583], ["Si", 0.5399, 0.8275, 0.3601], ["Al", 0.5936, 0.7107, 0.7505], ["O", 0.4742, 0.5831, 0.602], ["O", 0.3932, 0.9293, 0.4353], ["O", 0.3359, 0.94, 0.6018], ["Si", 0.4979, 0.3974, 0.2593], ["Si", 0.8402, 0.522, 0.4967], ["O", 0.8828, 0.9266, 0.5368], ["Si", 0.2421, 0.851, 0.5595], ["O", 0.0434, 0.7186, 0.7756], ["O", 0.4485, 0.1015, 0.3555], ["Si", 0.9705, 0.7859, 0.2811], ["O", 0.4868, 0.7365, 0.4076], ["Al", 0.8465, 0.9384, 0.5948], ["O", 0.9551, 0.4177, 0.2587], ["O", 0.9914, 0.6688, 0.2558], ["O", 0.6036, 0.3889, 0.2224], ["O", 0.2165, 0.099, 0.5643], ["O", 0.1571, 0.9088, 0.4125], ["O", 0.9289, 0.0897, 0.724], ["Si", 0.861, 0.0007, 0.7734], ["O", 0.45, 0.6703, 0.8533], ["O", 0.7221, 0.7924, 0.6178], ["Al", 0.676, 0.6575, 0.3303], ["O", 0.9914, 0.3168, 0.6757], ["O", 0.4557, 0.1934, 0.5184], ["Si", 0.4037, 0.7244, 0.7002], ["O", 0.7506, 0.8141, 0.4448], ["O", 0.1525, 0.7914, 0.6869], ["Al", 0.2658, 0.1593, 0.6229], ["O", 0.2256, 0.1209, 0.3599], ["O", 0.6193, 0.5795, 0.3914], ["O", 0.9573, 0.9522, 0.7979], ["O", 0.2256, 0.5681, 0.3757], ["O", 0.7928, 0.2833, 0.7422], ["Si", 0.8776, 0.1573, 0.8641], ["O", 0.8879, 0.6553, 0.6977], ["O", 0.609, 0.1875, 0.4451], ["O", 0.5938, 0.5678, 0.7653], ["Si", 0.5883, 0.278, 0.4846], ["Al", 0.2719, 0.1666, 0.718], ["O", 0.3061, 0.079, 0.6705], ["O", 0.5947, 0.9827, 0.3685], ["Al", 0.5797, 0.6776, 0.4348], ["O", 0.1521, 0.1812, 0.6727], ["Si", 0.2745, 0.4452, 0.2432], ["O", 0.3033, 0.5732, 0.2094], ["O", 0.1909, 0.493, 0.8186], ["O", 0.9596, 0.5458, 0.3392], ["O", 0.6506, 0.5545, 0.6576], ["O", 0.4968, 0.6167, 0.4889], ["Si", 0.9608, 0.2256, 0.3761], ["O", 0.8384, 0.721, 0.3136], ["Al", 0.8228, 0.7969, 0.4982], ["Si", 0.9736, 0.2856, 0.2619], ["Si", 0.285, 0.6113, 0.3228], ["Si", 0.3469, 0.4301, 0.593], ["Si", 0.1169, 0.0236, 0.8136], ["O", 0.6974, 0.3972, 0.3718], ["O", 0.8945, 0.0482, 0.8969], ["Al", 0.034, 0.4736, 0.8448], ["Al", 0.1926, 0.3347, 0.8515], ["O", 0.8498, 0.5932, 0.6029], ["O", 0.7231, 0.3755, 0.5167], ["Si", 0.0332, 0.6819, 0.7195], ["O", 0.2026, 0.5029, 0.4802], ["Si", 0.3871, 0.1904, 0.3407], ["O", 0.0834, 0.7823, 0.5757], ["O", 0.5704, 0.3959, 0.4562], ["O", 0.7198, 0.87, 0.7614], ["Si", 0.2917, 0.1119, 0.514], ["O", 0.8171, 0.6481, 0.5061], ["O", 0.2998, 0.4878, 0.2999], ["O", 0.2642, 0.729, 0.5426], ["O", 0.5671, 0.524, 0.2952], ["Al", 0.2589, 0.2474, 0.4137], ["O", 0.4208, 0.8669, 0.6863], ["Si", 0.4959, 0.4083, 0.7775], ["Al", 0.8703, 0.4494, 0.3872], ["O", 0.6821, 0.8168, 0.3479], ["O", 0.8673, 0.4109, 0.8301], ["Al", 0.3071, 0.9189, 0.6649], ["Al", 0.8156, 0.9252, 0.3918], ["O", 0.015, 0.5261, 0.7163], ["Al", 0.7396, 0.3401, 0.7913], ["O", 0.6035, 0.57, 0.8976], ["Si", 0.5991, 0.656, 0.6387], ["O", 0.246, 0.1531, 0.4651], ["O", 0.1025, 0.8803, 0.316], ["O", 0.2719, 0.5938, 0.6833], ["O", 0.9618, 0.236, 0.3179], ["O", 0.3984, 0.4066, 0.822], ["O", 0.4309, 0.3183, 0.3796], ["Al", 0.1654, 0.4398, 0.4162], ["O", 0.5425, 0.7065, 0.6858], ["Al", 0.4455, 0.513, 0.874], ["O", 0.1148, 0.2667, 0.3955], ["O", 0.7451, 0.1613, 0.8837], ["Si", 0.1371, 0.7673, 0.8251], ["O", 0.1829, 0.6311, 0.2872], ["O", 0.5958, 0.3492, 0.7922], ["O", 0.3825, 0.4017, 0.2264], ["Si", 0.8894, 0.378, 0.7009], ["O", 0.9584, 0.8794, 0.239], ["Al", 0.1508, 0.6149, 0.5018], ["Al", 0.522, 0.0577, 0.4025], ["O", 0.3837, 0.3264, 0.6173], ["O", 0.0578, 0.5516, 0.6175], ["O", 0.8429, 0.104, 0.8089], ["O", 0.2487, 0.9412, 0.5067], ["Al", 0.1405, 0.4828, 0.648], ["O", 0.3269, 0.3998, 0.5345], ["Si", 0.1077, 0.9548, 0.3659], ["O", 0.29, 0.4214, 0.9011], ["O", 0.8805, 0.5196, 0.4426], ["O", 0.9805, 0.553, 0.5295], ["O", 0.1506, 0.7094, 0.4547], ["O", 0.1193, 0.3209, 0.2392], ["Si", 0.3467, 0.4902, 0.4884], ["O", 0.3197, 0.4172, 0.4358], ["O", 0.7896, 0.4062, 0.6659], ["O", 0.0784, 0.6402, 0.8625], ["Si", 0.5897, 0.4226, 0.3989], ["O", 0.204, 0.0601, 0.7651], ["O", 0.136, 0.906, 0.8422], ["H", 0.8551, 0.0846, 0.2273], ["H", 0.0213, 0.9056, 0.2126], ["H", 0.2634, 0.6248, 0.2212], ["H", 0.6824, 0.3914, 0.2359], ["H", 0.5284, 0.7547, 0.8618], ["H", 0.6656, 0.5486, 0.8823], ["H", 0.7609, 0.2266, 0.9086], ["H", 0.9785, 0.0499, 0.8904]]}, "structure_after_r2scan": {"lattice_angstrom": [[11.424, 0.0, 0.0], [-5.712, 9.894, 0.0], [0.0, 0.0, 27.679]], "sites_fractional": [["W", 0.1341, 0.6028, 0.0537], ["Se", 0.8005, 0.2696, 0.9929], ["Se", 0.8006, 0.27, 0.1138], ["W", 0.3011, 0.9358, 0.054], ["Se", 0.9682, 0.6036, 0.9932], ["Se", 0.9672, 0.6026, 0.1141], ["W", 0.1365, 0.1031, 0.0544], ["Se", 0.8018, 0.7701, 0.9929], ["Se", 0.8005, 0.7688, 0.1141], ["W", 0.3002, 0.4354, 0.0537], ["Se", 0.9703, 0.1027, 0.9946], ["Se", 0.9675, 0.1032, 0.114], ["W", 0.4673, 0.7693, 0.0542], ["Se", 0.1344, 0.4366, 0.9931], ["Se", 0.1326, 0.435, 0.1137], ["W", 0.4678, 0.2697, 0.0537], ["Se", 0.1351, 0.9366, 0.9937], ["Se", 0.1344, 0.9356, 0.1146], ["W", 0.6352, 0.6032, 0.053], ["Se", 0.3011, 0.2693, 0.9934], ["Se", 0.3021, 0.2703, 0.1145], ["W", 0.8005, 0.9352, 0.0539], ["Se", 0.4668, 0.6027, 0.9938], ["Se", 0.4689, 0.6022, 0.1137], ["W", 0.6344, 0.1026, 0.0536], ["Se", 0.3011, 0.7694, 0.9934], ["Se", 0.3006, 0.769, 0.1144], ["W", 0.8012, 0.4364, 0.0534], ["Se", 0.4673, 0.1025, 0.9934], ["Se", 0.4683, 0.1033, 0.1141], ["W", 0.9677, 0.7698, 0.0538], ["Se", 0.6345, 0.4357, 0.9931], ["Se", 0.6351, 0.4372, 0.1133], ["W", 0.9672, 0.2702, 0.0534], ["Se", 0.6334, 0.9348, 0.9936], ["Se", 0.6344, 0.9363, 0.1143], ["Si", 0.0053, 0.6323, 0.5874], ["O", 0.9725, 0.3682, 0.4019], ["Si", 0.0261, 0.5715, 0.2875], ["O", 0.8531, 0.0968, 0.3993], ["O", 0.9411, 0.1037, 0.6239], ["Si", 0.8017, 0.5633, 0.6601], ["O", 0.1482, 0.183, 0.8398], ["O", 0.9767, 0.9571, 0.3805], ["O", 0.8553, 0.1707, 0.2327], ["O", 0.311, 0.8202, 0.8131], ["O", 0.4204, 0.342, 0.7326], ["Si", 0.2478, 0.8777, 0.4493], ["O", 0.4378, 0.7557, 0.3189], ["Al", 0.3433, 0.6874, 0.8138], ["O", 0.4191, 0.2629, 0.2893], ["O", 0.0133, 0.3335, 0.8628], ["O", 0.2179, 0.4281, 0.6167], ["Si", 0.014, 0.1803, 0.6733], ["O", 0.447, 0.7237, 0.7603], ["Si", 0.5463, 0.8365, 0.3608], ["Al", 0.6063, 0.7248, 0.7526], ["O", 0.4867, 0.5988, 0.6038], ["O", 0.4001, 0.939, 0.4363], ["O", 0.3483, 0.9515, 0.6018], ["Si", 0.5031, 0.4085, 0.2604], ["Si", 0.8469, 0.5299, 0.4978], ["O", 0.8936, 0.936, 0.5366], ["Si", 0.2519, 0.861, 0.5604], ["O", 0.0741, 0.7447, 0.7746], ["O", 0.4543, 0.1127, 0.3571], ["Si", 0.9746, 0.7924, 0.2822], ["O", 0.4949, 0.7503, 0.4094], ["Al", 0.8606, 0.9536, 0.5946], ["O", 0.9691, 0.4277, 0.2593], ["O", 0.9938, 0.6739, 0.2572], ["O", 0.6132, 0.4022, 0.2258], ["O", 0.2254, 0.1097, 0.5656], ["O", 0.1647, 0.9202, 0.4139], ["O", 0.9389, 0.0884, 0.7189], ["Si", 0.8766, 0.0124, 0.7704], ["O", 0.4633, 0.6862, 0.8555], ["O", 0.7346, 0.8096, 0.6183], ["Al", 0.6809, 0.6664, 0.3315], ["O", 0.0011, 0.3277, 0.6779], ["O", 0.4633, 0.2015, 0.5195], ["Si", 0.4198, 0.7448, 0.7025], ["O", 0.7569, 0.823, 0.4457], ["O", 0.1657, 0.8026, 0.6844], ["Al", 0.2774, 0.1743, 0.6237], ["O", 0.2308, 0.1294, 0.361], ["O", 0.6233, 0.5887, 0.3931], ["O", 0.9694, 0.9629, 0.7967], ["O", 0.2352, 0.5752, 0.3763], ["O", 0.8017, 0.2907, 0.7444], ["Si", 0.8714, 0.1933, 0.8525], ["O", 0.9039, 0.6708, 0.6994], ["O", 0.6158, 0.1966, 0.4459], ["O", 0.6123, 0.5839, 0.7648], ["Si", 0.5953, 0.2869, 0.4855], ["Al", 0.2903, 0.1861, 0.7182], ["O", 0.3205, 0.0943, 0.6706], ["O", 0.5991, 0.9918, 0.3683], ["Al", 0.5848, 0.6878, 0.4363], ["O", 0.1674, 0.197, 0.6723], ["Si", 0.2753, 0.4487, 0.2419], ["O", 0.2984, 0.5734, 0.2078], ["O", 0.205, 0.518, 0.8185], ["O", 0.9639, 0.5502, 0.34], ["O", 0.6652, 0.5734, 0.6595], ["O", 0.5007, 0.625, 0.4899], ["Si", 0.9665, 0.2336, 0.3765], ["O", 0.8437, 0.7279, 0.3157], ["Al", 0.8322, 0.8062, 0.4982], ["Si", 0.9791, 0.2904, 0.2618], ["Si", 0.2906, 0.6184, 0.3228], ["Si", 0.3566, 0.4463, 0.5963], ["Si", 0.1287, 0.0462, 0.8135], ["O", 0.7025, 0.407, 0.3734], ["O", 0.8199, 0.0839, 0.8955], ["Al", 0.0506, 0.5097, 0.8414], ["Al", 0.1931, 0.3542, 0.8505], ["O", 0.8604, 0.6047, 0.605], ["O", 0.7298, 0.3835, 0.5178], ["Si", 0.0505, 0.6971, 0.7197], ["O", 0.2067, 0.513, 0.4804], ["Si", 0.3923, 0.2007, 0.3416], ["O", 0.0933, 0.7931, 0.5763], ["O", 0.5757, 0.4041, 0.4575], ["O", 0.7302, 0.8853, 0.763], ["Si", 0.2994, 0.1213, 0.5153], ["O", 0.822, 0.6553, 0.506], ["O", 0.2987, 0.4929, 0.2988], ["O", 0.2739, 0.74, 0.5423], ["O", 0.5677, 0.5328, 0.2978], ["Al", 0.2636, 0.2556, 0.415], ["O", 0.4371, 0.8875, 0.6883], ["Si", 0.5142, 0.4247, 0.7783], ["Al", 0.8752, 0.4566, 0.3882], ["O", 0.6886, 0.8258, 0.3494], ["O", 0.9019, 0.4715, 0.8156], ["Al", 0.3216, 0.935, 0.6653], ["Al", 0.8215, 0.9342, 0.3927], ["O", 0.0309, 0.5392, 0.7144], ["Al", 0.751, 0.3468, 0.7962], ["O", 0.6096, 0.5815, 0.8992], ["Si", 0.6124, 0.6735, 0.6403], ["O", 0.2532, 0.1623, 0.4665], ["O", 0.1062, 0.886, 0.3178], ["O", 0.2863, 0.6162, 0.6859], ["O", 0.9666, 0.2455, 0.3187], ["O", 0.4144, 0.4259, 0.8208], ["O", 0.4354, 0.3274, 0.3812], ["Al", 0.1696, 0.4472, 0.4168], ["O", 0.5565, 0.7244, 0.6873], ["Al", 0.4525, 0.5228, 0.8747], ["O", 0.1202, 0.2741, 0.3963], ["O", 0.7381, 0.2202, 0.8455], ["Si", 0.1615, 0.7977, 0.8257], ["O", 0.1901, 0.6458, 0.2894], ["O", 0.6086, 0.3615, 0.7948], ["O", 0.3887, 0.4111, 0.2265], ["Si", 0.8978, 0.3886, 0.7041], ["O", 0.9649, 0.8877, 0.241], ["Al", 0.1565, 0.625, 0.5028], ["Al", 0.5284, 0.0671, 0.4031], ["O", 0.3965, 0.3406, 0.6167], ["O", 0.0708, 0.563, 0.6169], ["O", 0.8754, 0.1316, 0.8016], ["O", 0.2567, 0.9513, 0.5077], ["Al", 0.1495, 0.5007, 0.6536], ["O", 0.3272, 0.4152, 0.5379], ["Si", 0.1133, 0.9632, 0.367], ["O", 0.2938, 0.4325, 0.8995], ["O", 0.8882, 0.5251, 0.4442], ["O", 0.9869, 0.5636, 0.5308], ["O", 0.1554, 0.7202, 0.456], ["O", 0.1226, 0.3193, 0.2392], ["Si", 0.3498, 0.4999, 0.4901], ["O", 0.3227, 0.4234, 0.4381], ["O", 0.7996, 0.4201, 0.6691], ["O", 0.1033, 0.6731, 0.8639], ["Si", 0.5943, 0.4321, 0.4003], ["O", 0.2162, 0.0818, 0.7649], ["O", 0.1559, 0.934, 0.842], ["H", 0.8753, 0.1263, 0.2071], ["H", 0.0094, 0.8972, 0.2105], ["H", 0.2511, 0.6208, 0.2157], ["H", 0.7019, 0.4264, 0.2371], ["H", 0.5381, 0.767, 0.8686], ["H", 0.6773, 0.5659, 0.8852], ["H", 0.6873, 0.2098, 0.8747], ["H", 0.8846, 0.0658, 0.9114]]}, "definitions": "The barrier for holes is the channel's valence edge less the insulator's, and that for electrons is the insulator's conduction edge less the channel's. By our own rule, the glass's valence edge passes over one filled level for every 20 anions, which in oxides usually puts it 0.2 to 0.7 eV under the highest, and with nitrogen can put it further. Its conduction edge passes over up to as many empty levels that are spread over fewer than ten atoms.", "run_times": ["r²SCAN and HSE06 on the channel in our DFT code, 2 runs (3 to 12 atoms): 24 to 45 s each on 16 vCPUs (AMD EPYC, Intel Xeon).", "melt, quench and vibrations of the glass with PET-MAD, 6 runs (112 atoms): 2,626 to 3,510 s each on 4 vCPUs (AMD EPYC).", "r²SCAN relaxation of the glass in our DFT code, 6 runs (112 atoms): 91 to 248 s each on 16 vCPUs (AMD EPYC, Intel Xeon).", "levels of the glass in our DFT code, once with HSE06 and twice with dielectric-dependent PBE0, 6 runs (112 atoms): 170 to 353 s each on 16 vCPUs (AMD EPYC, Intel Xeon).", "melt and quench of the film with PET-MAD, 16 runs (152 atoms): 1,633 to 2,027 s each on 4 vCPUs (AMD EPYC).", "relaxation of the sheet on the film with PET-MAD and D3, 16 runs (188 atoms): 187 to 802 s each on 4 vCPUs (AMD EPYC, Intel Xeon).", "r²SCAN+rVV10 relaxation of the stack in our DFT code, 16 runs (188 atoms): 64 to 262 s each on 16 vCPUs (AMD EPYC, Intel Xeon)."]}